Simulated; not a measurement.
{"formula": "Cu3Ag", "space_group": "Cmcm", "property": "electric field gradients and quadrupole couplings", "method": {"name": "r²SCAN", "program": "dft", "known_error": "In our tests on 74 crystals, 83 quadrupole couplings of various elements lay typically 10% from the measured ones, and within 25% four times in five, though small ones can be far off."}, "notes": ["The gradients are for atoms at rest. Vzz is the tensor's principal value of largest size. A coupling is the size of eQVzz/h, for the isotope's tabulated quadrupole moment Q (Stone, IAEA, INDC(NDS)-0833, 2021). A site's number counts its element's sites in the structure's order."], "caution": "Some of these results are doubtful; see the notes after them.", "structure": {"cell": {"a": 7.515, "b": 7.638, "c": 3.612}, "sites": [["Cu", "4c", 0, 0.1136, 0.25], ["Cu", "8g", 0.2415, 0.8782, 0.25], ["Ag", "4c", 0, 0.6346, 0.25]], "relaxed_in": "r²SCAN", "starting_structure": "a calculated one from the Open Quantum Materials Database"}, "values": {"sites": {"Cu1": {"Vzz_1e21_V_per_m2": -0.6, "asymmetry": 0.67, "Vzz_axis": "along c", "isotope": "63Cu", "quadrupole_coupling_size_MHz": 3.17, "highest_NQR_line_MHz": 1.7}, "Cu2": {"Vzz_1e21_V_per_m2": -0.32, "asymmetry": 0.06, "Vzz_axis": "at 60° to its shortest bond (to Cu)", "isotope": "63Cu", "quadrupole_coupling_size_MHz": 1.7, "highest_NQR_line_MHz": 0.851}, "Ag": {"Vzz_1e21_V_per_m2": 1.25, "asymmetry": 0.69}}}, "ground_state": {"method": "r²SCAN", "program": "dft", "energy_above_hull_meV_per_atom": 96, "magnetic_order": "none"}, "notes_on_the_results": {"notes": ["At Cu1, a coarser mesh of k-points changes the gradient by 9%.", "At Cu2, a coarser mesh of k-points changes the gradient by 22%.", "By Löwdin's projections, Cu1's d orbitals hold 9.81 electrons, and dxy + dx²−y² − (dxz + dyz)/2 − dz² is 0.00, with z along the axis of Vzz; Cu2's d orbitals hold 9.82 electrons, and dxy + dx²−y² − (dxz + dyz)/2 − dz² is 0.00, with z along the axis of Vzz. These counts move charge from anions to cations, so they compare only between sites with like neighbours, and to about 0.03 electron. A positive imbalance makes Vzz more positive, but uneven p orbitals, which aren't counted, often outweigh it.", "At Ag, a coarser mesh of k-points may change the gradient by up to a quarter, or by 0.04 × 10²¹ V/m² where it is small.", "The remaining notes are on the crystal's structure and ground state.", "Another structure of this formula, one from OQMD in space group P4/nmm, lies 38 meV per atom below the crystal."]}, "run_times": {"this_property": ["r²SCAN single point with electric field gradients, 2 runs (8 atoms): 22 s (1,728 k-points) and 25 s (3,630 k-points) on 16 vCPUs (Intel Xeon).", "r²SCAN single point (8 atoms, 900 k-points): 29 s on 4 vCPUs (AMD EPYC).", "Together these used 14 vCPU-minutes."]}}